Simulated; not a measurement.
{"subject": "A step of wet etching: the Si–N bond of Si(NHSiH₃)(NH₂)₂–NHSiH₃, attacked in water by H₃PO₄, with 3 further water molecules", "context": "The cluster is a free molecule that stands for one site of silicon nitride, with no lattice to hold it. The etchant is met in hot phosphoric acid. Clusters and etchants are crossed systematically, so this needn't be a workable etch, and one step's rate isn't a film's etch rate.", "cluster_smiles": "N[Si:1](N)(N[SiH3])[NH:2][SiH3]", "etchant_smiles": "[OH:3]P(O)(O)=O", "numbered_atoms": "1 is the centre, 2 leaves it, and 3 or an atom like it attacks. Protons on N, O, S and halogens are free to move, so the names are of the starting forms.", "total_charge": 0, "method": {"search": "A learned potential (OrbMol-v2), with a correction for the solvent that we fitted to DFT, searched at random for the complexes, intermediates and saddles, with protons passing directly or by way of the other molecules. It kept only paths on which the named etchant breaks the named bond, though a water may bind the centre too, and which leave the cluster's other bonds whole. So an attack by another of the molecules, on another bond or on a capping group may be faster. Most of that search ran on a quicker network that we taught to copy the potential, which then refined the lowest. All structures are closed shells, so no path by way of radicals, or of the solid's own electrons and holes, was searched.", "structures_and_vibrations": "B3LYP-D4 in PySCF, in a C-PCM continuum of water with SMD's radii (but at least 2 Å for metals), then converged the lowest candidates, followed each saddle downhill to both its ends by relaxations in short steps, and gave the vibrations, by differences of its forces. Its basis is def2-SVP on H to F, and def2-TZVP on heavier atoms without the main groups' f functions, with diffuse functions on N, chalcogens and halogens. Every structure, vibration and energy here is from DFT or beyond. ", "energies": "Final energies are single points by PySCF, in the def2-TZVPD basis with density fitting, in SMD's continuum of water at 25 °C, with SMD18's radii for Br and I and at least 2 Å for each metal. Elements past Kr have def2's scalar-relativistic core potentials, and there is no other relativity, no spin–orbit coupling and no counterpoise correction. The second continuum is C-PCM, with 1.2 times the van der Waals radii (1.32 Å for H, and at least 2.4 Å for metals) and no surface tensions. The values in a vacuum are on the same structures. There most ions with two or more negative charges don't bind their last electrons, which only the basis holds in. CCSD(T) is a composite estimate of its basis limit in a vacuum, with ωB97M-V's solvation energy added: Hartree–Fock in quadruple zeta, MP2's correlation extrapolated from triple and quadruple zeta (both by PySCF), and Psi4's DLPNO-CCSD(T) less its local MP2 in triple zeta, with its normal cut-offs, but for a tight one on pairs and looser ones on triples. The bases are jun-cc-pV(n+d)Z for H, B to F and Al to Cl, cc-pwCVnZ for the d block, and aug-cc-pwCVnZ less its highest diffuse shell for the heavier p block, with core potentials from Cu on. The d block's outer cores and the heavier p block's d shells are correlated, and other cores are frozen. On 14 small reactions of ours, the local approximation was 0.014 eV (0.6% of their mean size) from canonical CCSD(T) on average, and at most 0.04 eV (3%), and bound every complex a little too weakly.", "charges_and_bond_orders": "Charges, Wiberg's bond orders (both in intrinsic atomic orbitals) and frontier levels are ωB97M-V's in SMD. Atoms are numbered by their lines in that point's own structure, and angles are in degrees.", "free_energies": "A free energy adds to each method's energy the zero-point and thermal terms of a rigid rotor and harmonic oscillator, with Grimme's free-rotor entropy for soft modes, at 1 mol/L. Each state is the lowest arrangement that was found for it, with no symmetry number or entropy of conformers, so values are for one bond. Changes of conformer and of hydrogen bonds, the moves of protons away from an intermediate's centre or within the reactants' and products' complexes, and a metal's uptake of water are all taken to be fast.", "barriers_and_rates": "The barrier is the largest rise in free energy along the path, from the separate reactants, their complex, or any intermediate that is reached before that rise's top. B3LYP-D4, with estimated thermal terms, judges which minima off the path are so reached. But where such a minimum seemed deep enough to raise the barrier, and its way in lay within about 30 kJ/mol of that top, ωB97M-V at 25 °C settles it for all methods. Every method's barrier is along the path that is lowest by ωB97M-V, which needn't be its own lowest. Rates are Eyring's, with no tunnelling or recrossing. The continuum is that of pure water at 25 °C at every temperature, which is a rough stand-in for a hot or concentrated bath, and its own entropy is counted in the energy. Bringing molecules together costs a gas's entropy here, so a barrier from the separate reactants probably grows too fast with temperature, by roughly 15 kJ/mol in 100 K, and these rates give no reliable activation energy."}, "known_errors": "These calculations missed their check against measurements, in every method. On 31 measured rates of molecules in water, ωB97M-V's barriers are 13 kJ/mol (17%) off on average, which is over a hundredfold in rate. It orders 49 of 53 clearly different pairs of molecules' rates rightly, but its differences are about as far off as the measured ones are large. Against 19 etch rates of Si, Ge and their compounds, each taken as one site's barrier, it's 27 kJ/mol (30%) off, and orders only 16 of 21 clear pairs rightly, so it doesn't predict selectivities. Its 22 activation energies are 30 kJ/mol (51%) too low on average. No molecule tested an oxidation, fluoride's attack on Si, or any bond of Si or Ge but Si–O, and nothing tested HfO₂, ZrO₂, a low-k film or any III–V compound but AlN. For Si–N bonds, ωB97M-V's barriers are 38 kJ/mol (40%) too low on average against six etch rates of silicon nitride, and they wrongly make it faster than silica in dilute HF. In our own tests, three new searches in place of the one, with an earlier and less thorough way of following them up, moved 102 barriers by 4 kJ/mol (6%) on average, 13 of them by over 10, and by at most 26. Converging and vibrating the structures again in a triple-zeta basis on every atom moved 21 smaller cases' barriers by 1.2 kJ/mol (1.4%) on average, and by at most 4. The forces leave out the grid's response. Adding it, on a finer grid, moved 34 structures' free energies by 0.3 kJ/mol on average (0.4% of a typical barrier), and by at most 3.", "separate_reactants": {"about": "The zero of every level is the cluster alone at 1 mol/L, and the etchant together with its waters at 1 mol/L, each in the continuum.", "cluster": {"centre": "Si2", "centre's_charge": 1.74, "centre's_neighbours": [{"atoms": "Si2–N6", "group": "NH(Si), which leaves", "length_ang": 1.727, "bond_order": 0.76, "charge": -1.2, "hydrogen_bonds_accepted": 0}, {"atoms": "Si2–N1", "group": "NH₂", "length_ang": 1.717, "bond_order": 0.82, "charge": -1.05, "hydrogen_bonds_accepted": 0, "angle_from_the_leaving_atom": 105}, {"atoms": "Si2–N3", "group": "NH₂", "length_ang": 1.723, "bond_order": 0.78, "charge": -1.05, "hydrogen_bonds_accepted": 0, "angle_from_the_leaving_atom": 103}, {"atoms": "Si2–N4", "group": "NH(Si)", "length_ang": 1.727, "bond_order": 0.76, "charge": -1.2, "hydrogen_bonds_accepted": 0, "angle_from_the_leaving_atom": 118}], "highest_filled_eV": -9.36, "lowest_empty_eV": 0.837}, "etchant_with_its_waters": {"molecules": "H₃PO₄ + 3 H₂O", "highest_filled_eV": -11.023, "imaginary_modes_counted_as_real_per_cm": ["14i"]}}, "mechanism": "associative: the centre takes a new group, and the bond breaks afterwards", "lowest_path_found": [{"point": "the reactants' complex", "molecules": "Si₃H₁₃N₄⁺ + H₂PO₄⁻ + 3 H₂O", "free_energy_at_25_C_kJ_per_mol": {"ωB97M-V": -4.9, "PBE0-D3(BJ)": -16.9, "r²SCAN-D4": -14.0, "LC-ωPBE-D3(BJ)": -12.0, "ωB97M-V in C-PCM": -3.4}, "energy_without_thermal_terms_by_ωB97M-V_kJ_per_mol": -79.9, "centre": "Si2", "centre's_charge": 1.77, "centre's_neighbours": [{"atoms": "Si2–N6", "group": "NH(Si), which leaves", "length_ang": 1.693, "bond_order": 0.84, "charge": -1.19, "hydrogen_bonds_accepted": 0}, {"atoms": "Si2–N1", "group": "NH₃", "length_ang": 1.824, "bond_order": 0.58, "charge": -0.8, "hydrogen_bonds_accepted": 0, "angle_from_the_leaving_atom": 109}, {"atoms": "Si2–N3", "group": "NH₂", "length_ang": 1.725, "bond_order": 0.8, "charge": -1.0, "hydrogen_bonds_accepted": 1, "angle_from_the_leaving_atom": 108}, {"atoms": "Si2–N4", "group": "NH(Si)", "length_ang": 1.701, "bond_order": 0.83, "charge": -1.19, "hydrogen_bonds_accepted": 0, "angle_from_the_leaving_atom": 114}]}, {"point": "saddle 1", "what": "Between the two ends of its descents, Si2–O12 forms.", "unstable_mode_per_cm": "84i", "that_mode_mostly_changes": ["Si2–O12"], "free_energy_at_25_C_kJ_per_mol": {"ωB97M-V": 11.7, "PBE0-D3(BJ)": 5.2, "r²SCAN-D4": 5.3, "LC-ωPBE-D3(BJ)": 5.8, "ωB97M-V in C-PCM": 14.2}, "energy_without_thermal_terms_by_ωB97M-V_kJ_per_mol": -69.1, "centre": "Si2", "centre's_charge": 1.73, "centre's_neighbours": [{"atoms": "Si2–N6", "group": "NH(Si), which leaves", "length_ang": 1.709, "bond_order": 0.82, "charge": -1.16, "hydrogen_bonds_accepted": 0}, {"atoms": "Si2–N1", "group": "NH₃", "length_ang": 1.868, "bond_order": 0.53, "charge": -0.77, "hydrogen_bonds_accepted": 0, "angle_from_the_leaving_atom": 110}, {"atoms": "Si2–N3", "group": "NH₂", "length_ang": 1.725, "bond_order": 0.81, "charge": -0.99, "hydrogen_bonds_accepted": 1, "angle_from_the_leaving_atom": 130}, {"atoms": "Si2–N4", "group": "NH(Si)", "length_ang": 1.748, "bond_order": 0.74, "charge": -1.2, "hydrogen_bonds_accepted": 0, "angle_from_the_leaving_atom": 102}, {"atoms": "Si2–O12", "group": "O(P)", "length_ang": 2.277, "bond_order": 0.21, "charge": -1.02, "hydrogen_bonds_accepted": 0, "angle_from_the_leaving_atom": 79}]}, {"point": "intermediate 1", "what": "an adduct", "molecules": "Si₃H₁₅PN₄O₄ + 3 H₂O", "free_energy_at_25_C_kJ_per_mol": {"ωB97M-V": -28.5, "PBE0-D3(BJ)": -34.6, "r²SCAN-D4": -35.1, "LC-ωPBE-D3(BJ)": -37.8}, "energy_without_thermal_terms_by_ωB97M-V_kJ_per_mol": -116.6, "centre": "Si2", "centre's_charge": 1.71, "centre's_neighbours": [{"atoms": "Si2–N6", "group": "NH(Si), which leaves", "length_ang": 1.756, "bond_order": 0.72, "charge": -1.16, "hydrogen_bonds_accepted": 1}, {"atoms": "Si2–N1", "group": "NH₂", "length_ang": 1.75, "bond_order": 0.75, "charge": -1.0, "hydrogen_bonds_accepted": 1, "angle_from_the_leaving_atom": 120}, {"atoms": "Si2–N3", "group": "NH₃", "length_ang": 2.026, "bond_order": 0.41, "charge": -0.77, "hydrogen_bonds_accepted": 0, "angle_from_the_leaving_atom": 89}, {"atoms": "Si2–N4", "group": "NH(Si)", "length_ang": 1.734, "bond_order": 0.77, "charge": -1.17, "hydrogen_bonds_accepted": 0, "angle_from_the_leaving_atom": 120}, {"atoms": "Si2–O10", "group": "O(P)", "length_ang": 1.805, "bond_order": 0.47, "charge": -0.97, "hydrogen_bonds_accepted": 0, "angle_from_the_leaving_atom": 90}]}, {"point": "saddle 2", "what": "Between the two ends of its descents, H32 moves from O11 to O13 and H36 moves from O13 to N6.", "unstable_mode_per_cm": "687i", "that_mode_mostly_changes": ["N6–H36", "O13–H36"], "free_energy_at_25_C_kJ_per_mol": {"ωB97M-V": -2.4, "PBE0-D3(BJ)": -17.1, "LC-ωPBE-D3(BJ)": -16.5, "ωB97M-V in C-PCM": 8.6}, "energy_without_thermal_terms_by_ωB97M-V_kJ_per_mol": -89.8, "centre": "Si2", "centre's_charge": 1.71, "centre's_neighbours": [{"atoms": "Si2–N6", "group": "NH(Si), which leaves", "length_ang": 1.812, "bond_order": 0.62, "charge": -1.08, "hydrogen_bonds_accepted": 1}, {"atoms": "Si2–N1", "group": "NH₂", "length_ang": 1.738, "bond_order": 0.79, "charge": -1.0, "hydrogen_bonds_accepted": 1, "angle_from_the_leaving_atom": 116}, {"atoms": "Si2–N3", "group": "NH₃", "length_ang": 2.044, "bond_order": 0.4, "charge": -0.77, "hydrogen_bonds_accepted": 0, "angle_from_the_leaving_atom": 89}, {"atoms": "Si2–N4", "group": "NH(Si)", "length_ang": 1.728, "bond_order": 0.79, "charge": -1.16, "hydrogen_bonds_accepted": 0, "angle_from_the_leaving_atom": 117}, {"atoms": "Si2–O10", "group": "O(P)", "length_ang": 1.764, "bond_order": 0.52, "charge": -0.98, "hydrogen_bonds_accepted": 0, "angle_from_the_leaving_atom": 93}], "other_changing_bonds": [{"atoms": "N6–H36", "length_ang": 1.389, "bond_order": 0.34}, {"atoms": "O11–H32", "length_ang": 1.571, "bond_order": 0.17}, {"atoms": "O13–H32", "length_ang": 1.025, "bond_order": 0.66}, {"atoms": "O13–H36", "length_ang": 1.153, "bond_order": 0.49}]}, {"point": "intermediate 2", "what": "an adduct", "molecules": "Si₃H₁₅PN₄O₄ + 3 H₂O", "free_energy_at_25_C_kJ_per_mol": {"ωB97M-V": -33.3, "PBE0-D3(BJ)": -40.3, "r²SCAN-D4": -39.8, "LC-ωPBE-D3(BJ)": -43.4, "ωB97M-V in C-PCM": -25.2}, "energy_without_thermal_terms_by_ωB97M-V_kJ_per_mol": -124.3, "centre": "Si2", "centre's_charge": 1.74, "centre's_neighbours": [{"atoms": "Si2–N6", "group": "NH₂(Si), which leaves", "length_ang": 1.997, "bond_order": 0.43, "charge": -0.93, "hydrogen_bonds_accepted": 0}, {"atoms": "Si2–N1", "group": "NH₂", "length_ang": 1.728, "bond_order": 0.81, "charge": -1.0, "hydrogen_bonds_accepted": 1, "angle_from_the_leaving_atom": 89}, {"atoms": "Si2–N3", "group": "NH₃", "length_ang": 1.958, "bond_order": 0.46, "charge": -0.77, "hydrogen_bonds_accepted": 0, "angle_from_the_leaving_atom": 174}, {"atoms": "Si2–N4", "group": "NH(Si)", "length_ang": 1.734, "bond_order": 0.74, "charge": -1.19, "hydrogen_bonds_accepted": 0, "angle_from_the_leaving_atom": 92}, {"atoms": "Si2–O11", "group": "O(P)", "length_ang": 1.664, "bond_order": 0.66, "charge": -0.98, "hydrogen_bonds_accepted": 0, "angle_from_the_leaving_atom": 86}]}, {"point": "saddle 3", "what": "Between the two ends of its descents, Si2–N6 breaks.", "unstable_mode_per_cm": "96i", "that_mode_mostly_changes": ["Si2–N6"], "free_energy_at_25_C_kJ_per_mol": {"ωB97M-V": -20.2, "PBE0-D3(BJ)": -25.1, "r²SCAN-D4": -26.3, "LC-ωPBE-D3(BJ)": -25.7, "ωB97M-V in C-PCM": -14.0}, "energy_without_thermal_terms_by_ωB97M-V_kJ_per_mol": -100.7, "centre": "Si2", "centre's_charge": 1.8, "centre's_neighbours": [{"atoms": "Si2–N6", "group": "NH₂(Si), which leaves", "length_ang": 2.695, "bond_order": 0.12, "charge": -1.0, "hydrogen_bonds_accepted": 0}, {"atoms": "Si2–N1", "group": "NH₂", "length_ang": 1.702, "bond_order": 0.85, "charge": -1.01, "hydrogen_bonds_accepted": 1, "angle_from_the_leaving_atom": 78}, {"atoms": "Si2–N3", "group": "NH₃", "length_ang": 1.867, "bond_order": 0.53, "charge": -0.78, "hydrogen_bonds_accepted": 0, "angle_from_the_leaving_atom": 171}, {"atoms": "Si2–N4", "group": "NH(Si)", "length_ang": 1.695, "bond_order": 0.81, "charge": -1.19, "hydrogen_bonds_accepted": 0, "angle_from_the_leaving_atom": 86}, {"atoms": "Si2–O11", "group": "O(P)", "length_ang": 1.629, "bond_order": 0.73, "charge": -0.97, "hydrogen_bonds_accepted": 0, "angle_from_the_leaving_atom": 78}]}, {"point": "the products' complex", "molecules": "Si₂H₁₀PN₃O₄ + SiH₅N + 3 H₂O", "free_energy_at_25_C_kJ_per_mol": {"ωB97M-V": -48.0, "PBE0-D3(BJ)": -54.2, "r²SCAN-D4": -54.7, "LC-ωPBE-D3(BJ)": -57.2, "ωB97M-V in C-PCM": -42.5}, "energy_without_thermal_terms_by_ωB97M-V_kJ_per_mol": -133.5, "centre": "Si2", "centre's_charge": 1.77, "centre's_neighbours": [{"atoms": "Si2–N6", "group": "NH₂(Si), which leaves", "length_ang": 3.833, "bond_order": 0, "charge": -1.01, "hydrogen_bonds_accepted": 1}, {"atoms": "Si2–N1", "group": "NH₃", "length_ang": 1.851, "bond_order": 0.55, "charge": -0.79, "hydrogen_bonds_accepted": 0}, {"atoms": "Si2–N3", "group": "NH₃", "length_ang": 1.9, "bond_order": 0.5, "charge": -0.78, "hydrogen_bonds_accepted": 0}, {"atoms": "Si2–N4", "group": "NH(Si)", "length_ang": 1.702, "bond_order": 0.84, "charge": -1.17, "hydrogen_bonds_accepted": 0}, {"atoms": "Si2–O10", "group": "O(P)", "length_ang": 1.807, "bond_order": 0.5, "charge": -1.02, "hydrogen_bonds_accepted": 0}, {"atoms": "Si2–O11", "group": "O(P)", "length_ang": 1.707, "bond_order": 0.65, "charge": -1.0, "hydrogen_bonds_accepted": 0}]}], "other_minima": [{"point": "intermediate 3", "what": "an adduct", "molecules": "Si₃H₁₅PN₄O₄ + 3 H₂O", "free_energy_at_25_C_kJ_per_mol": {"ωB97M-V": -56.5, "PBE0-D3(BJ)": -60.6, "r²SCAN-D4": -63.1, "LC-ωPBE-D3(BJ)": -64.7, "ωB97M-V in C-PCM": -47.0}, "energy_without_thermal_terms_by_ωB97M-V_kJ_per_mol": -145.2, "centre": "Si2", "centre's_charge": 1.74, "centre's_neighbours": [{"atoms": "Si2–N6", "group": "NH(Si), which leaves", "length_ang": 1.728, "bond_order": 0.79, "charge": -1.18, "hydrogen_bonds_accepted": 0}, {"atoms": "Si2–N1", "group": "NH₃", "length_ang": 1.971, "bond_order": 0.45, "charge": -0.77, "hydrogen_bonds_accepted": 0, "angle_from_the_leaving_atom": 91}, {"atoms": "Si2–N3", "group": "NH₃", "length_ang": 1.973, "bond_order": 0.45, "charge": -0.77, "hydrogen_bonds_accepted": 0, "angle_from_the_leaving_atom": 92}, {"atoms": "Si2–N4", "group": "NH(Si)", "length_ang": 1.727, "bond_order": 0.79, "charge": -1.18, "hydrogen_bonds_accepted": 0, "angle_from_the_leaving_atom": 124}, {"atoms": "Si2–O10", "group": "O(P)", "length_ang": 1.682, "bond_order": 0.63, "charge": -0.99, "hydrogen_bonds_accepted": 0, "angle_from_the_leaving_atom": 116}]}], "ways_into_side_wells": [{"from": "intermediate 1", "to": "intermediate 3", "point": "saddle 4", "what": "Between the two ends of its descents, H28 moves from O12 to O15 and H29 moves from O15 to N1.", "unstable_mode_per_cm": "737i", "that_mode_mostly_changes": ["O12–H28", "O15–H28", "N1–H29", "O15–H29"], "free_energy_at_25_C_kJ_per_mol": {"ωB97M-V": -21.7, "PBE0-D3(BJ)": -34.0, "r²SCAN-D4": -39.6, "LC-ωPBE-D3(BJ)": -34.2, "ωB97M-V in C-PCM": -14.7}, "energy_without_thermal_terms_by_ωB97M-V_kJ_per_mol": -95.9, "centre": "Si2", "centre's_charge": 1.72, "centre's_neighbours": [{"atoms": "Si2–N6", "group": "NH(Si), which leaves", "length_ang": 1.731, "bond_order": 0.78, "charge": -1.17, "hydrogen_bonds_accepted": 0}, {"atoms": "Si2–N1", "group": "NH₂", "length_ang": 1.786, "bond_order": 0.67, "charge": -0.94, "hydrogen_bonds_accepted": 1, "angle_from_the_leaving_atom": 120}, {"atoms": "Si2–N3", "group": "NH₃", "length_ang": 2.031, "bond_order": 0.41, "charge": -0.77, "hydrogen_bonds_accepted": 0, "angle_from_the_leaving_atom": 89}, {"atoms": "Si2–N4", "group": "NH(Si)", "length_ang": 1.734, "bond_order": 0.77, "charge": -1.18, "hydrogen_bonds_accepted": 0, "angle_from_the_leaving_atom": 122}, {"atoms": "Si2–O10", "group": "O(P)", "length_ang": 1.788, "bond_order": 0.49, "charge": -0.97, "hydrogen_bonds_accepted": 0, "angle_from_the_leaving_atom": 91}], "other_changing_bonds": [{"atoms": "N1–H29", "length_ang": 1.467, "bond_order": 0.29}, {"atoms": "O12–H28", "length_ang": 1.269, "bond_order": 0.36}, {"atoms": "O15–H28", "length_ang": 1.152, "bond_order": 0.47}, {"atoms": "O15–H29", "length_ang": 1.1, "bond_order": 0.55}]}], "net_reaction": {"about": "That bond's reaction with the neutral reagent, between separate molecules in the continuum with no explicit water, each at 1 mol/L but for water, which is pure. The form of N[Si](N)(N[SiH3])OP(=O)(O)O that is used has NH₃(Si) and O(P) in place of the named form's NH₂(Si) and OH(P), since none was found that is clearly lower by ωB97M-V. Against eight measured equilibria, ωB97M-V's net reactions are 28 kJ/mol (109%) too favourable for the four in which HF replaces a borate's OH, and 6 (47%) off on average for the rest.", "smiles": "N[Si](N)(N[SiH3])N[SiH3] + O=P(O)(O)O >> N[SiH3] + N[Si](N)(N[SiH3])OP(=O)(O)O", "free_energy_at_25_C_kJ_per_mol": {"ωB97M-V": -66.4, "PBE0-D3(BJ)": -67.9, "r²SCAN-D4": -71.6, "LC-ωPBE-D3(BJ)": -69.9, "CCSD(T)": -65.5, "ωB97M-V in C-PCM": -59.1}, "energy_without_thermal_terms_by_ωB97M-V_kJ_per_mol": -76.7}, "other_saddles_or_held_points": {"about": "These are the structures' own B3LYP-D4 energies, with no thermal terms, above the reactants' complex. None is on the paths above.", "list": [{"between": ["intermediate 2", "an adduct"], "is_a_saddle": true, "energy_kJ_per_mol": -5.2, "changing_bonds_ang": ["N–H 1.35", "O–H 1.50", "O–H 1.17", "O–H 1.04"]}, {"between": ["intermediate 3", "an adduct"], "is_a_saddle": true, "energy_kJ_per_mol": -4.1, "changing_bonds_ang": ["N–H 1.28", "O–H 1.55", "O–H 1.03", "O–H 1.25"]}, {"between": ["the reactants' complex", "intermediate 3"], "is_a_saddle": true, "energy_kJ_per_mol": 43.3, "changing_bonds_ang": ["Si–O 2.51"]}]}, "starts_in_the_search": 9940, "series": ["Si(NH₂)–NHSiH₃, with NH₂ or NHSiH₃ on the centre, in which what changes is the number of NHSiH₃ groups on the centre", "Si(NHSiH₃)(NH₂)₂–NHSiH₃ with each etchant"], "structures_ang": {"the separate cluster": ["N -2.078 -1.458 -0.126", "Si -0.740 -0.382 -0.084", "N -0.831 1.268 -0.572", "N 0.408 -1.050 -1.188", "Si 1.712 -0.251 -1.990", "N -0.308 -0.267 1.584", "Si 0.581 0.983 2.375", "H -2.837 -1.350 0.543", "H -2.434 -1.792 -1.020", "H -0.946 1.498 -1.558", "H -1.343 1.936 0.000", "H 0.391 -2.064 -1.290", "H 2.580 0.507 -1.050", "H 2.537 -1.284 -2.667", "H 1.243 0.717 -3.017", "H -0.499 -1.092 2.153", "H 1.868 1.288 1.695", "H -0.177 2.261 2.452", "H 0.874 0.532 3.760"], "the reactants' complex": ["N 0.027 -0.477 -1.781", "Si -0.107 1.114 -0.900", "N 1.483 1.767 -1.042", "N -1.368 1.925 -1.704", "Si -1.791 3.608 -1.619", "N -0.419 0.816 0.737", "Si -1.887 0.955 1.652", "O 3.935 -2.013 1.250", "P 2.689 -1.153 0.723", "O 3.413 0.044 -0.048", "O 1.866 -1.952 -0.260", "O 1.975 -0.635 1.939", "O -0.133 -1.848 3.121", "O -2.239 -1.963 -1.045", "O -0.475 -3.105 0.661", "H 0.257 -0.385 -2.777", "H -0.864 -1.026 -1.701", "H 1.676 2.578 -0.451", "H 1.803 1.979 -1.990", "H -1.987 1.344 -2.274", "H -0.879 4.229 -0.628", "H -3.199 3.786 -1.188", "H -1.622 4.283 -2.931", "H 0.365 0.402 1.262", "H -2.709 2.055 1.095", "H -2.708 -0.282 1.639", "H -1.534 1.263 3.059", "H 4.420 -2.487 0.552", "H 2.748 0.690 -0.444", "H 0.765 -1.074 -1.333", "H 0.191 -2.438 3.818", "H 0.678 -1.421 2.743", "H -2.578 -2.655 -1.633", "H -1.671 -2.438 -0.380", "H 0.375 -2.752 0.304", "H -0.497 -2.736 1.574"], "saddle 1": ["N -0.575 -0.354 -1.423", "Si -0.665 1.327 -0.614", "N 0.647 2.321 -1.132", "N -1.961 1.979 -1.589", "Si -3.659 1.698 -1.504", "N -1.413 1.201 0.917", "Si -0.945 0.378 2.370", "O 2.746 -1.003 1.829", "P 2.094 -0.613 0.445", "O 3.366 0.008 -0.279", "O 1.579 -1.818 -0.312", "O 1.027 0.450 0.631", "O 2.603 0.979 -2.619", "O 1.512 -2.841 3.210", "O 0.233 -3.754 0.994", "H -0.409 -0.254 -2.431", "H -1.480 -0.833 -1.337", "H 1.406 2.455 -0.468", "H 0.383 3.214 -1.549", "H -1.669 2.500 -2.417", "H -3.996 0.247 -1.558", "H -4.311 2.384 -2.646", "H -4.244 2.214 -0.236", "H -2.284 1.725 1.005", "H -0.688 -1.067 2.184", "H 0.161 0.993 3.142", "H -2.154 0.482 3.241", "H 2.241 -1.686 2.383", "H 3.146 0.358 -1.198", "H 0.151 -1.008 -1.058", "H 2.235 0.277 -3.178", "H 1.816 1.461 -2.246", "H 0.861 -2.466 3.824", "H 0.976 -3.266 2.490", "H 0.713 -3.075 0.450", "H 0.557 -4.611 0.678"], "intermediate 1": ["N -1.536 0.572 -0.671", "Si 0.138 0.145 -0.953", "N 0.110 1.379 -2.560", "N 0.527 -1.169 -2.015", "Si 0.991 -2.787 -1.628", "N 1.424 1.123 -0.263", "Si 2.536 0.579 0.962", "O 0.308 -2.176 2.682", "P -0.585 -1.558 1.671", "O 0.196 -0.956 0.476", "O -1.531 -0.430 2.247", "O -1.606 -2.625 1.120", "O -0.032 3.174 1.149", "O -0.565 1.691 3.351", "O -2.920 -1.800 -0.994", "H -1.822 0.624 0.306", "H -1.930 1.372 -1.164", "H -0.062 2.356 -2.299", "H 0.992 1.369 -3.081", "H 0.596 -0.965 -3.010", "H 2.139 -2.871 -0.691", "H -0.104 -3.610 -1.060", "H 1.404 -3.419 -2.910", "H 0.592 3.901 1.292", "H 1.917 0.543 2.306", "H 3.635 1.581 0.992", "H 3.142 -0.747 0.688", "H -2.158 -2.346 0.317", "H -2.503 -0.887 -1.005", "H 1.863 1.788 -0.901", "H -3.860 -1.652 -0.810", "H -0.339 2.290 2.590", "H 0.283 1.503 3.783", "H -1.093 0.378 2.689", "H -0.624 1.127 -3.230", "H 0.473 2.502 0.625"], "saddle 2": ["N -1.790 0.690 -1.010", "Si -0.097 0.300 -0.988", "N 0.098 1.395 -2.703", "N 0.668 -1.006 -1.822", "Si 0.919 -2.605 -1.205", "N 0.992 1.486 -0.156", "Si 2.674 0.997 0.136", "O -0.212 -1.422 2.863", "P -1.088 -0.960 1.730", "O -0.218 -0.722 0.444", "O -1.907 0.296 1.998", "O -2.065 -2.172 1.367", "O -0.095 2.125 2.051", "O 1.210 0.678 3.835", "O -3.129 -1.786 -1.064", "H -2.215 0.802 -0.087", "H -2.142 1.413 -1.634", "H -0.210 2.368 -2.600", "H 1.065 1.434 -3.042", "H 0.984 -0.874 -2.780", "H 1.831 -2.671 -0.037", "H -0.331 -3.321 -0.857", "H 1.567 -3.361 -2.313", "H 0.484 1.725 2.774", "H 2.675 -0.263 0.902", "H 3.318 2.075 0.923", "H 3.404 0.821 -1.141", "H -2.530 -2.068 0.485", "H -2.718 -0.889 -1.203", "H 0.999 2.395 -0.631", "H -4.086 -1.630 -1.060", "H -0.918 1.514 2.066", "H 0.755 -0.152 3.523", "H 2.151 0.544 3.646", "H -0.459 0.998 -3.468", "H 0.419 1.846 1.057"], "intermediate 2": ["N -1.575 0.801 1.100", "Si 0.007 0.517 0.463", "N 0.585 -0.143 2.213", "N 1.262 1.712 0.402", "Si 1.108 3.435 0.405", "N -0.668 1.012 -1.351", "Si 0.588 1.184 -2.632", "O 1.749 -3.055 0.195", "P 0.399 -2.526 -0.195", "O -0.609 -2.876 0.999", "O 0.447 -0.938 -0.214", "O -0.169 -2.975 -1.515", "O 3.203 -1.302 1.654", "O -2.224 -1.366 -2.144", "O -2.947 -1.688 0.522", "H -1.704 0.892 2.106", "H -2.226 1.414 0.615", "H 0.022 -0.937 2.536", "H 1.564 -0.484 2.171", "H 2.157 1.389 0.777", "H 1.053 4.014 1.775", "H 2.256 4.058 -0.299", "H -0.156 3.780 -0.291", "H 2.728 -1.995 1.125", "H 1.059 2.582 -2.607", "H 1.685 0.232 -2.397", "H -0.074 0.898 -3.925", "H -2.590 -0.810 0.800", "H -1.541 -2.533 0.844", "H -1.333 0.267 -1.637", "H -2.907 -1.636 -0.460", "H 3.650 -1.786 2.363", "H -2.644 -1.571 -2.991", "H -1.473 -2.012 -2.036", "H 0.542 0.574 2.944", "H -1.226 1.874 -1.318"], "saddle 3": ["N -1.425 0.815 1.173", "Si 0.182 0.448 0.749", "N 0.738 -0.181 2.417", "N 1.264 1.714 0.433", "Si 0.988 3.425 0.541", "N -0.908 1.037 -1.644", "Si 0.366 1.303 -2.804", "O 1.855 -3.010 0.169", "P 0.500 -2.484 -0.195", "O -0.503 -2.886 0.980", "O 0.542 -0.879 -0.125", "O -0.058 -2.851 -1.540", "O 3.206 -1.487 1.940", "O -2.410 -1.679 -2.103", "O -2.838 -1.705 0.613", "H -1.643 0.966 2.158", "H -1.995 1.415 0.583", "H 1.703 -0.584 2.347", "H 0.765 0.557 3.130", "H 2.212 1.437 0.173", "H 0.880 3.888 1.949", "H 2.134 4.108 -0.102", "H -0.275 3.789 -0.146", "H 3.839 -0.941 1.451", "H 0.915 2.661 -2.581", "H 1.428 0.288 -2.623", "H -0.100 1.223 -4.216", "H -2.494 -0.813 0.847", "H -1.440 -2.529 0.859", "H -1.471 0.197 -1.811", "H -2.851 -1.700 -0.376", "H 2.786 -2.076 1.257", "H -2.930 -2.195 -2.737", "H -1.551 -2.168 -1.988", "H 0.141 -0.932 2.785", "H -1.551 1.828 -1.564"], "the products' complex": ["N -1.104 -0.216 -1.808", "Si 0.159 -0.336 -0.460", "N 0.866 1.364 -0.928", "N 1.601 -1.170 -0.808", "Si 1.972 -2.822 -0.409", "N 2.782 1.885 1.236", "Si 3.460 0.423 1.903", "O -0.594 -1.475 2.842", "P -1.165 -1.005 1.549", "O -0.626 -1.794 0.264", "O -0.424 0.348 0.991", "O -2.664 -0.817 1.485", "O -3.592 -1.456 -1.016", "O -1.876 2.465 -1.253", "O -3.502 1.688 0.791", "H -0.722 -0.463 -2.729", "H -1.934 -0.822 -1.638", "H 0.130 2.085 -0.934", "H 1.580 1.633 -0.207", "H 2.361 -0.660 -1.257", "H 3.348 -3.062 -0.914", "H 1.962 -3.079 1.050", "H 1.060 -3.789 -1.067", "H -3.668 -2.419 -1.088", "H 4.377 0.653 3.055", "H 4.231 -0.252 0.833", "H 2.346 -0.434 2.362", "H -4.434 1.601 0.542", "H -1.471 0.758 -1.875", "H 3.458 2.543 0.842", "H -3.218 0.775 1.048", "H -3.341 -1.290 -0.073", "H -2.339 3.092 -1.828", "H -2.515 2.241 -0.526", "H 1.327 1.399 -1.843", "H 2.171 2.411 1.867"], "intermediate 3": ["N -1.021 -1.884 0.993", "Si -0.819 -0.163 0.056", "N -0.445 1.592 -0.765", "N -0.321 -0.995 -1.373", "Si 0.019 -0.517 -3.002", "N -2.460 0.260 0.391", "Si -3.452 1.661 0.154", "O 1.910 1.897 2.215", "P 1.823 0.648 1.387", "O 0.292 0.232 1.254", "O 2.434 0.687 0.009", "O 2.445 -0.543 2.255", "O -0.146 3.534 1.401", "O 1.809 -2.806 0.963", "O 2.995 -1.663 -1.188", "H -1.300 -1.749 1.969", "H -0.111 -2.375 1.016", "H -1.020 1.882 -1.562", "H -0.496 2.350 -0.055", "H 3.958 -1.762 -1.170", "H 1.189 0.396 -3.094", "H 0.293 -1.746 -3.783", "H -1.128 0.208 -3.613", "H 0.593 2.996 1.781", "H -3.111 2.776 1.077", "H -4.858 1.258 0.393", "H -3.315 2.189 -1.228", "H 2.195 -3.654 1.228", "H -1.705 -2.523 0.574", "H 2.819 -0.766 -0.793", "H 2.267 -1.442 1.855", "H -0.877 3.438 2.031", "H 2.262 -2.547 0.117", "H -0.260 -2.008 -1.277", "H 0.534 1.614 -1.075", "H -2.990 -0.477 0.857"], "saddle 4": ["N -1.673 0.894 -1.094", "Si -0.018 0.322 -1.448", "N -0.189 1.217 -3.263", "N 0.145 -1.198 -2.267", "Si 0.862 -2.642 -1.643", "N 1.341 1.336 -1.103", "Si 2.325 1.306 0.317", "O 0.274 -1.589 2.385", "P -0.662 -0.969 1.392", "O 0.142 -0.465 0.150", "O -1.399 0.313 1.990", "O -1.797 -1.896 0.944", "O -0.110 1.803 3.742", "O 1.697 -0.177 4.164", "O -3.145 -1.187 -0.933", "H -1.774 1.234 -0.134", "H -2.056 1.614 -1.707", "H -0.309 2.233 -3.194", "H 0.641 1.062 -3.844", "H 0.044 -1.210 -3.280", "H 2.162 -2.401 -0.965", "H 0.002 -3.391 -0.696", "H 1.116 -3.526 -2.813", "H 0.610 1.167 3.994", "H 1.601 1.693 1.550", "H 3.399 2.314 0.097", "H 2.987 0.001 0.570", "H -2.555 -1.576 -0.022", "H -2.592 -0.249 -1.093", "H 1.656 1.990 -1.817", "H -4.040 -0.952 -0.637", "H -0.867 0.897 2.615", "H 1.622 -0.625 5.020", "H 1.199 -0.750 3.521", "H -0.988 0.870 -3.803", "H 0.348 2.537 3.305"]}, "run_times": ["search by a learned potential (OrbMol-v2) plus a model of solvation (36 atoms): 1,108 s on 32 vCPUs (AMD EPYC).", "convergence of saddles, with the descents to their ends, by B3LYP-D4 in C-PCM water, in PySCF, 7 runs (36 atoms): 754 to 1,335 s each on 16 vCPUs (AMD EPYC, Intel Xeon).", "relaxation of the lowest candidates by B3LYP-D4 in C-PCM water, in PySCF, 5 runs (36 atoms): 763 to 1,089 s each on 16 vCPUs (AMD EPYC).", "vibrations by B3LYP-D4 in C-PCM water, in PySCF, 9 runs (36 atoms): 1,305 to 1,806 s each on 32 vCPUs (AMD EPYC, Intel Xeon).", "def2-TZVPD single points in PySCF, in four functionals in SMD water, and in ωB97M-V also in C-PCM and a vacuum, 12 runs (36 atoms): 1,088 to 1,495 s each on 8 vCPUs (AMD EPYC, Intel Xeon).", "search by a learned potential (OrbMol-v2) plus a model of solvation, 6 runs (17 to 20 atoms): 123 to 451 s each on 16 vCPUs (AMD EPYC, Intel Xeon).", "relaxation of the lowest candidates by B3LYP-D4 in C-PCM water, in PySCF, 3 runs (19 to 20 atoms): 219 to 379 s each on 8 vCPUs (AMD EPYC).", "vibrations by B3LYP-D4 in C-PCM water, in PySCF, 5 runs (17 to 20 atoms): 212 to 379 s each on 16 vCPUs (AMD EPYC).", "relaxation of the lowest candidates by B3LYP-D4 in C-PCM water, in PySCF, 4 runs (7 to 17 atoms): 19 to 276 s each on 4 vCPUs (AMD EPYC, Intel Xeon).", "def2-TZVPD single points in PySCF, in four functionals in SMD water, and in ωB97M-V also in C-PCM and a vacuum, 7 runs (7 to 20 atoms): 45 to 644 s each on 4 vCPUs (AMD EPYC, Intel Xeon).", "search by a learned potential (OrbMol-v2) plus a model of solvation, 2 runs (7 to 8 atoms): 22 to 161 s each on 4 vCPUs (AMD EPYC).", "vibrations by B3LYP-D4 in C-PCM water, in PySCF, 2 runs (7 to 8 atoms): 32 to 79 s each on 4 vCPUs (AMD EPYC)."]}